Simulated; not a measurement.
{"formula": "Ti2VGa2", "space_group": "P4/mbm", "property": "a calculation that gave no result", "of": {"calculation": "magnetocrystalline anisotropy", "settings": {"functional": "r2SCAN", "self-consistent": false}}, "method": {"name": "magnetocrystalline anisotropy, for the crystal as relaxed in r²SCAN", "program": "dft"}, "notes": ["The remaining notes are on the crystal's structure and ground state.", "r²SCAN can give a metal moments that are too large, or that the real one lacks, and can choose the wrong order."], "structure": {"cell": {"a": 6.778, "c": 3.457}, "sites": [["Ti", "4g", 0.1736, 0.6736, 0], ["V", "2b", 0, 0, 0.5], ["Ga", "4h", 0.3713, 0.8713, 0.5]], "relaxed_in": "r²SCAN", "starting_structure": "a calculated one from the Alexandria database"}, "ground_state": {"method": "r²SCAN", "program": "dft", "energy_above_hull_meV_per_atom": 31, "magnetic_order": "antiferromagnetic"}, "notes_on_the_results": {"notes": ["The anisotropy is not settled, since the spins' response to spin–orbit coupling comes out unstable. An unstable response may be the method's fault, or the calculated collinear order may be no minimum."]}, "run_times": {"this_calculation": ["r²SCAN single point with force-theorem magnetic anisotropy, stopped by an error, 3 runs (20 atoms, 128 k-points, spin-polarised): 34 to 76 s each on 16 vCPUs, summing to 2.8 min."]}}